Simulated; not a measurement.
{"material": "amorphous SiO₂/largely crystalline HfO₂ with an oxide layer of 75% Zr and 25% Ti", "family": "dipole layers between amorphous silica and largely crystalline hafnia", "design": {"dopant": "Zr", "codopant": "Ti", "share": 25}, "added_cations_1e14_per_cm2": {"Ti": 1.81, "Zr": 5.44}, "method": "Learned potentials made this structure. NEP89 quenched the two films, and PET-MAD relaxed them, and then, with every mass set to 25 u, melted the middle of the stack at 5000 K, held it at 3200 K for 4.5 ps, cooled it to 1400 K in 9 ps and then to 100 K, and relaxed it. r²SCAN at 500 eV (PAW, Γ point, dipole correction) then relaxed it for up to 12 steps, towards 0.12 eV/Å. Atoms tagged 0 stayed where the potentials put them, and those tagged 2 moved as one body. The undoped stacks' and crystalline oxides' values were calculated beforehand in the DFT code, with the same PAW files. A threshold shift is the vacuum step of a blank, which is the same stack with a layer of HfO₂, less this stack's.", "check_against_measurements": "This method missed its check: for six elements, differences between mean shifts were 0.32 V off, where 0.25 was allowed and predicting no change gives 0.44. That supports a large change's direction, and not its size. The other quantities are unchecked. Measured with Ti alone, in other stacks: about +0.25 V for 1 nm of its oxide (Maeng et al., Applied Physics Letters 96, 082905, 2010). No measured shift was compared for Zr.", "limits": "There is no silicon channel, gate metal or fixed charge, and the layer was put at the interface by hand. The potentials have no explicit long-range electrostatics. PET-MAD's energies favour large dipoles more than r²SCAN's do, so it probably exaggerates differences between layers. The slab's free faces can set its gap. The melt's height is fixed by an assumed volume for each oxide, which the added thickness mostly repeats.", "note": "This is one small glass. Its step scatters from glass to glass by 0.6 to 1.2 V, depending on the layer, so only the mean of many is a prediction. A state's shares are as the DFT code divides it among the atoms, and another division would give other shares.", "zero_of_the_shifts": "The blank only adds HfO₂ to HfO₂, which should shift nothing, yet its vacuum step lies 0.26 ± 0.05 V from that of the stack with no layer, for an unknown cause. So the zero of these shifts is unsure by about that much, and those from the blank were mostly more negative than the measured ones. This layer's mean shift is negative from the blank and positive from the stack with no layer, so the calculation doesn't show which way it moves a threshold.", "threshold_shift_of_all_cells_V": {"mean": -0.047, "standard_error": 0.061, "cells": 127, "mean_from_the_stack_with_no_layer": 0.218}, "r2SCAN": {"vacuum_step_hafnia_less_silica_eV": -1.394, "slab_gap_eV": 3.85, "highest_filled_state_shares": {"O": 0.94, "Si": 0.0, "Hf": 0.04, "Ti": 0.0, "Zr": 0.01}, "lowest_empty_state_shares": {"O": 0.22, "Si": 0.01, "Hf": 0.03, "Ti": 0.66, "Zr": 0.08}, "threshold_shift_V": 0.098, "largest_force_left_eV_per_angstrom": 0.079, "dopants": {"Ti": {"effective_coordination_number": 3.97, "oxygen_bond_angstrom": 1.834, "share_of_its_oxygens_on_Si": 0.38, "share_of_its_oxygens_on_Hf": 0.38}, "Zr": {"effective_coordination_number": 5.08, "oxygen_bond_angstrom": 2.074, "share_of_its_oxygens_on_Si": 0.41, "share_of_its_oxygens_on_Hf": 0.36}}, "Si_O_Si_bridges": 40, "oxygens_on_one_Si": 16, "O_O_bonds": 0}, "structure_from_the_learned_potentials": {"cell_angstrom": [10.5, 10.5, 29.0], "elements": "O O Si O O O O Si O O O Si O O O Si O Si Si O O O O O O O Si O Si Si O O O Si O O Si O Si O Si O O O O Si O O Si O Si O O O O Si O O Si O O Si Si O O Si Si O Si Si O O O O Hf O O O O O O O O O Hf Hf O Hf Hf O O Hf O Hf O O O Hf O Hf Hf O O O O O O Hf Hf O O O Hf Hf O O Hf O Hf O O Hf O O O Hf O O O O Hf Hf O Hf O O O Hf O O O O Hf Hf O Ti O O Zr Zr O O Zr O O O O O Zr Zr O O O Zr O O Ti O", "tags": "100010011000011001001011001001101010111110011001111100111000010011110011221211122212221211122112112121212221221112121211222212211112221121112121111111111111111111111111", "positions_angstrom": [[6.383, 9.05, 9.872], [10.329, 9.98, 5.422], [3.38, 1.358, 6.125], [6.757, 5.049, 8.319], [0.33, 9.392, 10.161], [6.169, 8.656, 5.622], [4.841, 9.188, 7.804], [1.058, 7.504, 13.642], [7.935, 7.105, 15.026], [3.032, 5.545, 5.197], [8.821, 7.913, 5.498], [7.364, 7.682, 6.165], [7.902, 3.769, 6.35], [8.243, 7.357, 10.262], [3.505, 1.828, 10.483], [0.332, 0.782, 6.24], [10.494, 8.426, 7.53], [4.31, 2.035, 9.068], [10.331, 9.633, 8.619], [9.469, 2.91, 8.346], [8.827, 4.872, 10.259], [4.723, 3.605, 8.946], [6.197, 5.545, 10.604], [5.522, 0.929, 9.089], [10.488, 4.592, 6.642], [1.016, 7.548, 5.231], [9.928, 3.868, 9.623], [3.54, 8.05, 5.859], [9.413, 3.357, 6.785], [3.951, 7.844, 14.99], [4.516, 1.425, 14.89], [0.295, 0.471, 7.844], [10.388, 2.887, 10.811], [10.304, 8.426, 5.9], [5.568, 4.49, 15.693], [1.853, 0.997, 5.804], [10.437, 9.581, 11.773], [7.037, 5.71, 17.758], [3.435, 0.268, 14.368], [5.444, 0.772, 11.983], [10.217, 2.138, 12.21], [9.912, 2.078, 5.918], [6.963, 6.157, 5.861], [6.762, 3.06, 10.378], [0.752, 4.686, 9.109], [3.625, 4.202, 5.963], [1.872, 6.428, 7.362], [0.764, 4.99, 15.394], [7.728, 8.472, 9.213], [3.947, 9.788, 10.375], [6.071, 4.295, 9.571], [0.25, 0.65, 12.042], [3.558, 1.579, 7.732], [3.666, 2.724, 5.273], [3.059, 0.419, 12.784], [5.146, 9.844, 9.249], [2.548, 7.511, 14.255], [4.324, 0.111, 5.658], [2.386, 6.914, 5.878], [5.187, 4.408, 6.33], [7.48, 7.823, 7.764], [9.901, 8.636, 18.835], [4.714, 9.126, 6.203], [2.556, 3.998, 7.186], [1.025, 8.644, 12.506], [7.779, 5.954, 10.933], [3.939, 0.547, 11.429], [0.387, 2.93, 13.454], [6.7, 4.818, 6.707], [1.29, 4.928, 7.598], [7.754, 5.943, 12.532], [8.722, 9.716, 8.941], [6.523, 5.817, 23.739], [1.273, 8.571, 21.978], [3.109, 3.268, 18.198], [1.264, 5.844, 21.787], [0.408, 7.398, 18.936], [6.921, 9.246, 16.305], [10.384, 7.75, 14.772], [4.777, 8.573, 21.967], [4.775, 0.598, 21.782], [6.523, 0.567, 23.734], [10.164, 9.732, 20.035], [3.02, 5.819, 23.733], [10.025, 9.691, 22.276], [8.271, 1.854, 23.371], [3.65, 7.798, 16.581], [8.272, 7.103, 23.369], [10.214, 3.332, 18.23], [3.09, 1.914, 19.76], [4.559, 4.695, 18.155], [4.773, 1.856, 23.365], [4.771, 3.322, 21.976], [4.889, 0.904, 19.653], [6.513, 4.987, 20.168], [10.022, 8.256, 23.803], [4.904, 10.086, 17.93], [8.017, 1.385, 19.767], [6.52, 8.258, 23.791], [4.734, 5.936, 19.691], [4.772, 7.108, 23.36], [5.35, 7.73, 18.953], [6.52, 3.008, 23.8], [9.793, 9.421, 17.416], [1.268, 3.319, 21.976], [10.02, 5.814, 23.739], [8.279, 8.568, 21.978], [6.804, 8.969, 18.33], [10.018, 4.438, 22.269], [10.019, 3.006, 23.796], [8.412, 7.84, 19.042], [1.756, 9.883, 18.02], [8.255, 5.646, 19.331], [3.019, 4.439, 22.269], [7.057, 2.397, 16.196], [3.026, 8.258, 23.79], [3.406, 8.671, 18.336], [10.026, 0.566, 23.748], [1.431, 0.665, 19.641], [1.443, 4.46, 18.228], [3.02, 3.007, 23.796], [3.026, 9.69, 22.265], [8.278, 0.592, 21.791], [4.774, 5.843, 21.783], [10.038, 4.748, 20.09], [1.271, 1.854, 23.368], [3.027, 0.566, 23.733], [9.884, 2.248, 16.513], [0.855, 6.022, 12.948], [6.558, 10.004, 20.138], [6.344, 3.862, 17.523], [6.523, 4.439, 22.27], [8.269, 3.315, 21.976], [1.27, 7.105, 23.367], [9.538, 5.307, 17.621], [9.705, 0.212, 15.004], [8.27, 5.842, 21.787], [1.361, 5.833, 19.692], [3.062, 4.639, 20.18], [3.148, 9.898, 20.127], [1.268, 0.596, 21.787], [8.643, 2.127, 12.732], [6.529, 9.691, 22.265], [6.059, 0.63, 16.299], [3.144, 4.157, 13.662], [4.286, 3.412, 14.863], [7.404, 0.526, 18.05], [7.255, 0.548, 14.516], [6.666, 2.269, 12.165], [8.619, 2.156, 14.948], [9.014, 9.274, 12.572], [2.969, 7.082, 19.486], [8.454, 9.192, 14.547], [5.14, 6.925, 14.398], [3.127, 3.31, 16.184], [4.994, 2.144, 17.848], [1.367, 1.875, 17.907], [2.084, 0.298, 15.24], [6.687, 5.633, 14.221], [0.587, 0.398, 16.535], [8.409, 4.407, 14.951], [10.079, 1.863, 19.672], [4.325, 9.439, 14.683], [9.501, 5.917, 15.733], [8.134, 3.333, 18.652], [5.961, 3.61, 13.359], [1.361, 4.498, 13.815], [6.313, 2.17, 20.206]]}, "structure_after_r2SCAN": {"cell_angstrom": [10.5, 10.5, 29.0], "elements": "O O Si O O O O Si O O O Si O O O Si O Si Si O O O O O O O Si O Si Si O O O Si O O Si O Si O Si O O O O Si O O Si O Si O O O O Si O O Si O O Si Si O O Si Si O Si Si O O O O Hf O O O O O O O O O Hf Hf O Hf Hf O O Hf O Hf O O O Hf O Hf Hf O O O O O O Hf Hf O O O Hf Hf O O Hf O Hf O O Hf O O O Hf O O O O Hf Hf O Hf O O O Hf O O O O Hf Hf O Ti O O Zr Zr O O Zr O O O O O Zr Zr O O O Zr O O Ti O", "tags": "100010011000011001001011001001101010111110011001111100111000010011110011221211122212221211122112112121212221221112121211222212211112221121112121111111111111111111111111", "positions_angstrom": [[6.435, 9.0, 9.867], [10.329, 9.98, 5.422], [3.38, 1.358, 6.125], [6.757, 5.049, 8.319], [0.514, 9.276, 10.042], [6.169, 8.656, 5.622], [4.841, 9.188, 7.804], [1.717, 7.352, 13.408], [8.644, 6.949, 14.97], [3.032, 5.545, 5.197], [8.821, 7.913, 5.498], [7.364, 7.682, 6.165], [7.902, 3.769, 6.35], [8.332, 7.256, 10.17], [3.662, 1.812, 10.516], [0.332, 0.782, 6.24], [10.494, 8.426, 7.53], [4.368, 2.016, 9.046], [10.331, 9.633, 8.619], [9.469, 2.91, 8.346], [8.944, 4.731, 10.302], [4.723, 3.605, 8.946], [6.339, 5.43, 10.664], [5.584, 0.907, 9.007], [10.488, 4.592, 6.642], [1.016, 7.548, 5.231], [10.046, 3.798, 9.6], [3.54, 8.05, 5.859], [9.413, 3.357, 6.785], [4.576, 7.74, 14.813], [5.268, 1.279, 14.795], [0.295, 0.471, 7.844], [10.69, 2.755, 10.638], [10.304, 8.426, 5.9], [6.284, 4.286, 15.602], [1.853, 0.997, 5.804], [10.905, 9.443, 11.672], [7.957, 5.535, 17.507], [4.148, 0.15, 14.32], [5.781, 0.778, 11.85], [10.683, 1.987, 12.033], [9.912, 2.078, 5.918], [6.963, 6.157, 5.861], [6.884, 2.972, 10.226], [0.799, 4.707, 9.107], [3.625, 4.202, 5.963], [1.872, 6.428, 7.362], [1.485, 4.807, 15.158], [7.778, 8.424, 9.216], [4.081, 9.792, 10.401], [6.119, 4.244, 9.564], [0.774, 0.518, 11.879], [3.558, 1.579, 7.732], [3.666, 2.724, 5.273], [3.5, 0.421, 12.854], [5.221, 9.823, 9.229], [3.208, 7.43, 14.011], [4.324, 0.111, 5.658], [2.386, 6.914, 5.878], [5.187, 4.408, 6.33], [7.48, 7.823, 7.764], [10.712, 8.496, 18.7], [4.714, 9.126, 6.203], [2.556, 3.998, 7.186], [1.568, 8.503, 12.283], [7.922, 5.868, 10.895], [4.226, 0.561, 11.424], [0.887, 2.787, 13.258], [6.7, 4.818, 6.707], [1.29, 4.928, 7.598], [8.106, 5.936, 12.469], [8.756, 9.702, 9.023], [7.404, 5.719, 23.572], [2.154, 8.473, 21.812], [3.955, 3.143, 18.054], [2.146, 5.745, 21.62], [1.216, 7.264, 18.834], [7.679, 9.102, 16.178], [11.073, 7.551, 14.574], [5.658, 8.475, 21.8], [5.656, 0.5, 21.615], [7.404, 0.469, 23.568], [10.968, 9.614, 19.878], [3.901, 5.72, 23.566], [10.906, 9.593, 22.109], [9.152, 1.756, 23.205], [4.256, 7.74, 16.398], [9.153, 7.005, 23.202], [11.083, 3.198, 18.043], [3.944, 1.793, 19.611], [5.418, 4.559, 18.022], [5.654, 1.758, 23.198], [5.652, 3.224, 21.809], [5.734, 0.778, 19.496], [7.384, 4.896, 19.961], [10.904, 8.158, 23.637], [5.722, 9.954, 17.786], [8.873, 1.274, 19.6], [7.402, 8.16, 23.624], [5.573, 5.825, 19.532], [5.654, 7.01, 23.193], [6.173, 7.582, 18.726], [7.402, 2.91, 23.633], [10.545, 9.23, 17.262], [2.15, 3.221, 21.809], [10.901, 5.716, 23.572], [9.16, 8.47, 21.812], [7.631, 8.828, 18.185], [10.899, 4.34, 22.102], [10.9, 2.908, 23.63], [9.227, 7.693, 18.913], [2.501, 9.733, 17.94], [9.141, 5.51, 19.138], [3.9, 4.341, 22.102], [7.878, 2.286, 16.067], [3.907, 8.159, 23.623], [4.199, 8.57, 18.18], [10.907, 0.467, 23.581], [2.271, 0.561, 19.488], [2.306, 4.336, 18.07], [3.901, 2.909, 23.629], [3.907, 9.592, 22.098], [9.159, 0.494, 21.624], [5.655, 5.745, 21.616], [10.906, 4.618, 19.933], [2.152, 1.756, 23.201], [3.908, 0.468, 23.566], [10.69, 2.12, 16.344], [1.569, 5.866, 12.718], [7.414, 9.881, 19.975], [7.192, 3.706, 17.417], [7.404, 4.341, 22.103], [9.15, 3.216, 21.809], [2.151, 7.007, 23.201], [10.436, 5.163, 17.466], [10.479, 0.061, 14.873], [9.151, 5.744, 21.62], [2.212, 5.704, 19.528], [3.923, 4.528, 20.025], [4.025, 9.787, 19.967], [2.149, 0.498, 21.62], [9.128, 1.944, 12.575], [7.41, 9.593, 22.098], [6.855, 0.534, 16.198], [3.783, 3.914, 13.5], [4.982, 3.261, 14.722], [8.237, 0.402, 17.891], [8.011, 0.399, 14.449], [7.135, 2.167, 11.995], [9.385, 2.017, 14.778], [9.543, 9.126, 12.524], [3.808, 6.958, 19.302], [9.162, 9.043, 14.522], [5.754, 6.752, 14.348], [3.861, 3.16, 16.059], [5.813, 1.99, 17.674], [2.201, 1.75, 17.765], [2.894, 0.127, 15.313], [7.33, 5.522, 14.237], [1.312, 0.258, 16.435], [9.141, 4.265, 14.787], [10.934, 1.736, 19.513], [5.023, 9.29, 14.436], [10.229, 5.756, 15.579], [9.008, 3.204, 18.506], [6.575, 3.489, 13.247], [2.01, 4.308, 13.572], [7.163, 2.069, 20.0]]}, "run_times": ["melt and quench of 2 cells with the learned potential PET-MAD, 64 runs (168 atoms): 2,771 to 4,837 s each on 4 vCPUs (AMD EPYC, Intel Xeon).", "r²SCAN relaxation, 128 runs (168 atoms): 106 to 725 s each on 16 vCPUs (AMD EPYC, Intel Xeon).", "HSE06 single point, 4 runs (168 atoms): 511 to 561 s each on 16 vCPUs (AMD EPYC)."]}